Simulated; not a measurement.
{"material": "amorphous Zr₆₈P₁₉Si₈Pt₅", "family": "amorphous metals", "design": {"base": "Zr", "second": "Si", "second_percent": 8, "third": "P", "third_percent": 19, "fourth": "Pt", "fourth_percent": 5}, "nominal_atomic_percent": {"P": 19.0, "Pt": 5.0, "Si": 8.0, "Zr": 68.0}, "method": "One cell of this glass, which learned potentials quenched from the melt and DFT then relaxed. One cell's values scatter about the glass's. So fast a quench leaves more disorder than a real glass has, and the composition may really crystallise or unmix. VASP then calculated the cells in r²SCAN at one k-point, without spin. A cell counts as relaxed if no force is over 0.15 eV/Å. For the moduli, our DFT code relaxed the atoms of this cell further, to a tolerance of 0.01 eV/Å, in r²SCAN at one k-point, at VASP's volume and with spin treated as in VASP. No atom moved by more than 0.03 Å. Our DFT code then relaxed the atoms again under each of six strains, at ±1%. A cell gives no moduli if an atom then moves by over 0.15 Å. One k-point is coarse for a metal, so a finer mesh could move the moduli either way. The moduli are Voigt's averages, an upper bound. Neighbours are counted within the mean of their solid-angle shells (but within 0.4 Å of the sum of their covalent radii for a pair of B or P with B, Si, P or Ge), and their means are over the atoms. The mean bond length averages each kind of bond's median. The formation energy is from the elements' crystals and molecules, whose runs had their own cutoff and k-meshes, with no correction.", "check_against_measurements": {"summary": "Against measurements on amorphous metals, this method's mean error, and its root-mean-square error in a change, were: density 3% high and 9% (31 cases); Young's modulus 9% low and 17% (58 cases, and 2 with no value). Over amorphous materials of all sorts, they were 1% high and 2% for 50 bond lengths, and 1% high and 13% for 53 coordination numbers. No formation energy or thermal conductivity was compared. Magnetisations were compared almost only for alloys rich in Fe, Co and Ni. The spins start parallel, so a dilute alloy can keep a moment here and really be no ferromagnet, as Co₄₅Y₅₅ did, with 0.12 T. Moduli for which DFT relaxed the atoms under strain, as here, weren't compared with measurements. In those that were, a learned potential proposed how the atoms shift, which relaxes them less fully, and so gives stiffer values. So this record's method is probably further below measured moduli, on average, than that comparison shows.", "properties": {"density": {"bar": "missed, with an error in a change of 9%, against a bar of 5.5% and 80% for predicting no change", "least_change_taken_as_resolved": "10%"}, "Young's modulus": {"bar": "unchecked", "least_change_taken_as_resolved": "22%"}}}, "atoms_in_the_cell": {"P": 18, "Pt": 5, "Si": 8, "Zr": 66}, "density_g_per_cm3": 6.677, "youngs_modulus_gpa": 102.509, "mean_coordination": 11.773, "mean_bond_length_angstrom": 3.056, "formation_energy_ev_per_atom": -0.763, "bulk_modulus_gpa": 119.117, "shear_modulus_gpa": 37.782, "failures": [], "structure_from_the_learned_potential": {"cubic_cell_side_angstrom": 12.473, "positions_angstrom": {"P": [[0.409, 10.778, 5.849], [2.697, 1.198, 5.334], [1.97, 2.756, 0.415], [3.971, 8.795, 8.818], [11.245, 9.354, 1.723], [0.063, 11.661, 9.569], [8.341, 9.941, 2.504], [2.114, 11.799, 0.5], [9.958, 0.147, 4.577], [6.284, 5.7, 1.361], [1.368, 2.874, 8.427], [5.784, 3.76, 9.109], [11.507, 5.127, 1.809], [5.435, 11.277, 10.91], [2.201, 8.328, 4.229], [10.069, 1.851, 0.467], [3.583, 0.916, 9.523], [4.253, 5.341, 6.141]], "Pt": [[5.37, 1.221, 2.303], [4.678, 9.011, 3.649], [1.835, 8.29, 0.646], [1.924, 6.674, 7.761], [6.761, 3.555, 2.489]], "Si": [[8.544, 6.334, 4.862], [8.98, 0.839, 8.624], [9.324, 4.292, 7.818], [8.557, 8.209, 9.786], [10.481, 7.583, 4.759], [5.583, 10.288, 5.766], [9.187, 9.671, 7.237], [12.295, 7.263, 8.752]], "Zr": [[3.558, 3.416, 10.713], [4.147, 3.853, 1.512], [10.188, 2.129, 6.24], [0.14, 0.393, 4.32], [4.802, 11.261, 8.201], [7.846, 11.796, 6.412], [6.246, 1.229, 9.9], [3.842, 2.94, 7.516], [1.267, 1.168, 10.829], [7.921, 10.932, 9.592], [4.23, 0.833, 12.291], [8.84, 2.953, 10.541], [10.315, 0.021, 11.039], [7.508, 1.572, 0.585], [0.114, 7.347, 2.887], [7.69, 1.285, 3.923], [1.078, 10.391, 2.661], [10.027, 11.919, 1.868], [5.183, 0.587, 5.632], [4.457, 6.495, 12.081], [4.03, 9.994, 0.79], [6.464, 8.367, 1.561], [4.369, 6.096, 8.905], [1.517, 9.709, 8.097], [1.583, 5.484, 0.471], [1.086, 3.567, 2.769], [6.629, 8.577, 7.791], [5.923, 6.087, 3.975], [9.407, 7.335, 2.343], [2.025, 5.648, 4.944], [11.426, 2.21, 8.956], [0.239, 8.153, 5.998], [10.999, 9.42, 9.531], [7.467, 5.769, 9.398], [8.992, 4.335, 1.111], [3.993, 7.996, 6.2], [2.798, 10.889, 10.45], [1.714, 0.291, 7.648], [3.476, 6.964, 2.375], [0.088, 0.896, 1.186], [11.837, 3.497, 12.116], [9.702, 7.045, 7.299], [2.005, 7.867, 10.54], [7.118, 11.265, 0.37], [5.88, 8.722, 10.734], [6.065, 11.257, 3.254], [6.276, 3.983, 11.741], [7.172, 2.407, 7.226], [8.191, 3.863, 4.771], [0.768, 2.872, 5.742], [12.113, 4.922, 7.366], [8.091, 6.629, 12.046], [11.5, 7.203, 12.369], [0.035, 10.422, 12.087], [1.118, 4.961, 9.95], [4.442, 3.256, 4.469], [9.323, 9.459, 12.228], [10.954, 11.742, 7.366], [2.939, 10.883, 5.158], [10.474, 5.613, 9.992], [2.858, 0.737, 2.759], [11.175, 5.038, 4.527], [10.571, 10.095, 4.358], [10.555, 2.443, 3.012], [6.695, 5.527, 6.799], [7.659, 8.756, 4.843]]}}, "structure_relaxed_by_dft": {"cubic_cell_side_angstrom": 12.46, "positions_angstrom": {"P": [[0.386, 10.779, 5.885], [2.701, 1.129, 5.356], [1.735, 3.024, 12.459], [4.02, 8.693, 8.958], [11.221, 9.36, 1.785], [0.214, 11.43, 9.636], [8.334, 9.941, 2.538], [2.092, 11.854, 0.489], [9.873, 0.201, 4.397], [6.014, 5.707, 1.328], [1.285, 2.892, 8.346], [5.847, 3.727, 9.054], [11.436, 5.167, 1.858], [5.485, 11.293, 10.886], [2.304, 8.293, 4.18], [9.987, 1.806, 0.473], [3.558, 0.865, 9.449], [4.273, 5.307, 6.141]], "Pt": [[5.287, 1.171, 2.27], [4.703, 8.96, 3.676], [1.949, 8.344, 0.596], [1.984, 6.655, 7.8], [6.519, 3.606, 2.521]], "Si": [[8.581, 6.342, 4.856], [9.047, 0.838, 8.601], [9.41, 4.359, 7.64], [8.612, 8.145, 9.864], [10.561, 7.586, 4.802], [5.598, 10.252, 5.819], [9.186, 9.709, 7.21], [12.251, 7.256, 8.634]], "Zr": [[3.656, 3.354, 10.595], [3.983, 3.78, 1.302], [10.23, 2.048, 6.193], [0.095, 0.361, 4.321], [4.792, 11.171, 8.261], [7.881, 11.837, 6.386], [6.25, 1.193, 9.8], [3.796, 2.915, 7.522], [1.164, 1.205, 10.634], [7.972, 10.898, 9.575], [4.174, 0.85, 12.222], [8.749, 2.95, 10.575], [10.4, 0.033, 10.975], [7.435, 1.556, 0.612], [0.138, 7.36, 2.919], [7.597, 1.395, 3.98], [1.081, 10.395, 2.672], [10.015, 11.912, 1.822], [5.167, 0.535, 5.727], [4.344, 6.61, 11.973], [4.05, 10.079, 0.989], [6.475, 8.326, 1.592], [4.416, 6.012, 8.893], [1.638, 9.658, 8.05], [1.444, 5.647, 0.496], [1.092, 3.586, 2.628], [6.674, 8.549, 7.832], [5.967, 6.06, 3.998], [9.417, 7.353, 2.394], [2.096, 5.609, 4.831], [11.275, 2.498, 8.952], [0.359, 8.194, 5.967], [11.04, 9.357, 9.601], [7.522, 5.742, 9.332], [8.86, 4.281, 1.302], [4.015, 7.962, 6.257], [2.836, 10.77, 10.504], [1.669, 0.296, 7.626], [3.549, 6.828, 2.338], [0.116, 0.99, 1.106], [11.6, 3.605, 12.134], [9.762, 7.106, 7.32], [1.748, 7.809, 10.498], [7.09, 11.24, 0.427], [6.018, 8.752, 10.808], [6.114, 11.277, 3.323], [6.263, 3.982, 11.731], [7.304, 2.436, 7.222], [8.245, 3.857, 4.726], [0.782, 2.864, 5.632], [12.28, 4.95, 7.326], [8.034, 6.529, 12.1], [11.43, 7.223, 12.445], [0.016, 10.419, 12.159], [1.126, 4.819, 10.087], [4.393, 3.193, 4.425], [9.306, 9.438, 12.262], [11.03, 11.679, 7.55], [2.917, 10.843, 5.172], [10.491, 5.621, 9.963], [2.81, 0.622, 2.82], [11.112, 4.993, 4.536], [10.531, 10.134, 4.383], [10.629, 2.457, 2.977], [6.755, 5.552, 6.788], [7.665, 8.767, 4.855]]}}, "run_times": ["tight r²SCAN relaxation in our DFT code, 6 runs (97 to 103 atoms): 46 to 143 s each on 16 vCPUs (AMD EPYC, Intel Xeon).", "r²SCAN relaxations in our DFT code at a strain of each sign, 21 runs (97 to 103 atoms): 92 to 254 s each on 16 vCPUs (AMD EPYC, Intel Xeon)."]}